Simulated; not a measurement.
{"formula": "Ag(BF4)F", "space_group": "P4/n", "property": "band gap and magnetic moments under pressure", "method": {"name": "r²SCAN, from cells of slightly less and more volume with the shape and atoms relaxed, at 0 K", "program": "dft", "known_error": "In our tests of r²SCAN on nine mostly stiff crystals without moments, the gap's dE/d ln V was on average 1.0 eV from the measured one and its dE/dP 7 meV per GPa, though a soft crystal's error per GPa can be many times that, and those tests say nothing of a magnet's slopes."}, "notes": ["The remaining notes are on the crystal's structure and ground state.", "r²SCAN can choose the wrong magnetic order, or give one to a crystal that really has none."], "caution": "Some of these results are doubtful; see the notes after them.", "values": {"gap_slope_with_pressure_meV_per_GPa": 9.5, "gap_slope_with_log_volume_eV": -0.31, "least_direct_gap_slope_with_log_volume_eV": 0.15, "log_moment_slope_with_log_volume": 0.33, "hydrostatic_bulk_modulus_GPa": 32.4}, "structure": {"origin_choice": 2, "cell": {"a": 6.624, "c": 4.032}, "sites": [["Ag", "2c", 0.25, 0.25, 0.182], ["B", "2a", 0.25, 0.75, 0], ["F", "2c", 0.25, 0.25, 0.6822], ["F", "8g", 0.0944, 0.6729, 0.801]], "relaxed_in": "r²SCAN", "starting_structure": "a measured one from the Crystallography Open Database"}, "ground_state": {"method": "r²SCAN", "program": "dft", "energy_above_hull_meV_per_atom": 0, "band_gap_eV": 0.87, "magnetic_order": "antiferromagnetic"}, "notes_on_the_results": {"notes": ["With 2% less and more volume (steps of 0.02 in ln V), and the shape and atoms relaxed, in the same magnetic order, the pressure changes by +0.69 and −0.61 GPa, which is a bulk modulus of 32.4 GPa. Each 1% of volume changes a by 0.42% and c by 0.16%.", "The r²SCAN gap changes by +5 meV when squeezed and by −7 meV when stretched, so dE/d ln V is −0.31 eV and dE/dP is 9.5 meV per GPa.", "The least direct gap changes by −5 meV when squeezed and by +1 meV when stretched, so its dE/d ln V is 0.15 eV and its dE/dP is −4.6 meV per GPa. The two sides differ, so that slope is rough.", "The integral of the spin density's size, which is 0.08 μB per atom, changes by −0.69% when squeezed and by +0.64% when stretched, so d ln m/d ln V is 0.33.", "A slope of under 1 eV in the volume is within the method's error, so even its sign is unsure.", "The remaining notes are on the crystal's structure and ground state.", "Without a U, the gap in r²SCAN of a compound with moments on an open d shell can be several times too narrow."]}, "run_times": {"this_property": ["r²SCAN relaxation in a fixed cell, 9 runs (28 atoms, 120 k-points, spin-polarised): from 32 s (2 steps) to 1.7 min (6 steps) on 16 vCPUs (AMD EPYC), summing to 10 min.", "r²SCAN single point with band energies, 3 runs (28 atoms, 120 k-points, spin-polarised): from 30 s (bands at 39 k-points) to 45 s (bands at 77 k-points) on 16 vCPUs (AMD EPYC), summing to 1.8 min.", "Together these used 3.2 vCPU-hours."]}}